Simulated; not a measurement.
{"step": "Rh(cyclo[CCHCHCHCH])(cod)* → Rh(cod)* + cyclo[CCHCHCHCH]*", "abbreviations": {"cod": "1,5-cyclooctadiene, C8H12"}, "face": "Rh(111)", "about": "Part of a network of reactions for the thermal atomic layer deposition of Rh on itself. The slab was cut from the crystal at rev-vdW-DF2's lattice (a = 3.811 Å), and is 6.6 Å thick, with its lowest 50% of atoms held. In rev-vdW-DF2's tests of this slab with Cl, CO and an adatom, a finer k-mesh than the energies' moved an energy of adsorption by up to 0.01 eV (0.6%), a wider cell (where the site was the same) by 0.04 eV (2.1%), and more held layers by 0.06 eV (3.0%), where the percentages are of those energies' mean size. The clean slab has no moment in rev-vdW-DF2, but r²SCAN+rVV10 has a magnetic state that is 3 meV an atom lower, which isn't used.", "method": "Plane-wave PAW DFT in our DFT code. rev-vdW-DF2 made the structures and vibrations, from starts that learned potentials proposed, and r²SCAN+rVV10, optB88-vdW and RPBE are single points on those structures. optB88-vdW is close kin to rev-vdW-DF2, so their agreement shows little, and RPBE has no dispersion, so it binds large fragments too weakly. A star marks what is adsorbed. Each fragment is alone in its cell on a clean face, where a film that grows is crowded and rough. Energies are electronic, with no zero-point energy unless they say so. The slab is Rh100, with its lowest 50 atoms held, in a cell of 1.57 nm² by 25 Å, with a dipole correction. Its k-mesh is 2×2 shifted for structures and 3×3 for energies, which are extrapolated from a Gaussian smearing of 0.2 eV. Each energy had a search for lower electronic states. rev-vdW-DF2's also tested for a magnet, and the other methods have spin only where it found one. Wavenumbers are with the slab held still, so by the reduced mass the stretch of a bond to one of its atoms is too low, by up to about half where that atom is much the lighter. Reactants and products are each at their lowest found, and apart, from runs that aren't among those timed here. Atoms count as bonded within 1.22 times the sum of their covalent radii plus 0.1 Å, and hollows of different stacking aren't told apart.", "search": "The learned potential PET-MAD began 32 scans, and refined the lowest, which it also tried at 24 other places. Another learned potential climbed from 32 copies of the lowest tops. DFT tried 3 of the lowest paths, and a lower one may exist. Moves between sites and conformers are taken to be faster than the step. One calculator jumped between all these structures, which is the likely cause of any warning on its trajectory's energy.", "known_errors": ["Against 15 barriers of small molecules on Ru, Rh, Ir and NiAl, derived from measurements (three are those of functionals that match molecular beams, one of them RPBE), the mean absolute error was 0.41 eV (46% of the mean size) in rev-vdW-DF2, 0.50 (55%) in r²SCAN+rVV10, 0.35 (39%) in optB88-vdW and 0.16 (18%) in RPBE. On average rev-vdW-DF2 put the 7 from the gas 0.56 eV (77%) too low, the 5 splittings on the surface 0.29 eV (31%) too low and the 3 recombinations 0.28 eV (22%) too high. In rev-vdW-DF2, 29 differences between them of over 0.2 eV (0.87 on average) were 58% off, and 86% had the right sign. So rev-vdW-DF2 missed our pass mark (0.2 eV and 25%, with differences under 50% off and 85% right in sign). RPBE met it. Trends between faces are barely tested. No measured case had a halogen, a precursor or a large ligand, or was on Mo or a silicide.", "In all 26 whole reactions that were checked against tabulated enthalpies (of metal halides, carbonyls and RuO₄), all four methods put the way from the gaseous precursor to the film too far uphill, by a mean 1.6 to 1.9 eV a molecule (47% to 57% of the mean size). Their spread doesn't show this error, and how it's shared among the steps is unknown.", "A random 162 steps were searched again on PET-MAD alone, about three times as hard and from another seed. In rev-vdW-DF2 its top was over 0.1 eV lower (about 14% of a typical barrier) in 24, and that much higher in 11. Only 10 of the lower ones were converged saddles that lead to the products, and those were at most 0.5 eV lower.", "As a test of the program alone, VASP made r²SCAN+rVV10 single points on the same structures for 1099 steps of smaller fragments without spin. Its barriers differed from our DFT code's by a mean 0.004 eV (0.6% of their mean size), and by at most 0.03."], "outcome": "The top is a saddle that was converged on DFT's forces, with a negative curvature along its mode. DFT relaxations from its two sides gave the structures before and after it. Those could stop at 0.05 eV/Å, so either may be a shelf and no true minimum.", "top_above_the_reactants_eV": {"rev-vdW-DF2": 0.72, "r²SCAN+rVV10": 0.74, "optB88-vdW": 0.67, "RPBE": 0.54, "range": "0.20 eV, 30% of their mean size (0.07 eV without RPBE)"}, "reaction_energy_eV": {"rev-vdW-DF2": 0.57, "r²SCAN+rVV10": 0.56, "optB88-vdW": 0.55, "RPBE": 0.36, "range": "0.21 eV, 41% of their mean size (0.02 eV without RPBE)", "signs": "agree"}, "rates": {"about": "By transition-state theory, at kT/h over the highest in free energy of the top and the two sides, with no tunnelling, diffusion or count of equivalent paths. Where two fragments meet, a constant is per site, and is to be multiplied by both coverages. The adsorbate's atoms vibrate harmonically on a rigid slab, with imaginary modes and those under 50 cm⁻¹ raised to that, which understates the entropy of what is loosely bound.", "°C": [200, 300, 400], "forward": {"rev-vdW-DF2_zero_point_change_to_the_top_eV": -0.04, "rev-vdW-DF2_prefactor_over_the_top_at_300_°C_per_s": "9.1e+12", "log10_rate_constant_per_s": {"rev-vdW-DF2": [5.7, 7.0, 7.9], "r²SCAN+rVV10": [5.5, 6.8, 7.7], "optB88-vdW": [6.2, 7.4, 8.3], "RPBE": [7.6, 8.6, 9.2], "range": [2.1, 1.8, 1.5], "range_without_RPBE": [0.7, 0.6, 0.6]}}, "backward": {"rev-vdW-DF2_zero_point_change_to_the_top_eV": 0.0, "rev-vdW-DF2_prefactor_over_the_top_at_300_°C_per_s": "2.5e+12", "log10_rate_constant_per_s": {"rev-vdW-DF2": [10.9, 11.1, 11.3], "r²SCAN+rVV10": [10.5, 10.8, 11.0], "optB88-vdW": [11.1, 11.4, 11.5], "RPBE": [10.5, 10.8, 11.0], "range": [0.6, 0.6, 0.5], "range_without_RPBE": [0.6, 0.6, 0.5]}}}, "in_rev-vdW-DF2": {"apart": {"Rh(cyclo[CCHCHCHCH])(cod)*": "Rh to 3 Rh; C to 1 Rh (×5)", "Rh(cod)*": "Rh to 3 Rh", "cyclo[CCHCHCHCH]*": "C to 3 Rh; C to 1 Rh (×4)"}, "along_the_path": {"before": {"eV_against_the_top_on_the_structures_mesh": -0.65, "parting_Rh1–C22_Å": 2.04, "bonded": "Rh to 3 Rh; C to 1 Rh (×5)"}, "top": {"eV_against_the_top_on_the_structures_mesh": 0.0, "parting_Rh1–C22_Å": 3.29, "bonded": "Rh to 4 Rh; C to 3 Rh; C to 1 Rh (×4)"}, "after": {"eV_against_the_top_on_the_structures_mesh": -0.16, "parting_Rh1–C22_Å": 3.92, "bonded": "Rh to 3 Rh; C to 3 Rh; C to 1 Rh (×4)"}}, "at_the_top": {"bonds_to_the_slab_Å": {"Rh1–Rh(s)": [2.53, 2.61, 2.92, 3.15], "C22–Rh(s)": [2.06, 2.36, 2.42], "C23–Rh(s)": [2.08], "C25–Rh(s)": [2.33], "C27–Rh(s)": [2.3], "C29–Rh(s)": [2.08]}, "own_bonds_Å": {"Rh1–C2": 2.17, "Rh1–C4": 2.16, "C2–C4": 1.41, "C4–C6": 1.51, "C6–C9": 1.54, "Rh1–C12": 2.18, "C9–C12": 1.52, "Rh1–C14": 2.15, "C12–C14": 1.41, "C14–C16": 1.51, "C2–C19": 1.52, "C16–C19": 1.54, "C22–C23": 1.48, "C23–C25": 1.47, "C25–C27": 1.42, "C22–C29": 1.48, "C27–C29": 1.48}, "bader_charge_e": -0.06, "bader_charges_e": {"Rh1": 0.27, "C2": -0.09, "C4": -0.08, "C6": 0.05, "C9": 0.05, "C12": -0.08, "C14": -0.08, "C16": 0.05, "C19": 0.05, "C22": -0.21, "C23": -0.1, "C25": -0.09, "C27": -0.09, "C29": -0.1}, "work_function_eV": {"clean": 5.42, "with_it": 4.33}, "d_band_centre_of_the_bonded_atoms_when_clean_eV": -1.77, "largest_move_of_a_slab_atom_Å": 0.33, "wavenumbers_cm-1": "41i 34 46 59 76 91 108 154 171 173 174 220 250 278 306 331 346 350 392 409 450 479 520 593 615 660 664 716 741 748 756 758 761 783 807 810 825 851 858 869 917 926 937 945 959 972 975 989 1029 1053 1068 1072 1137 1156 1166 1200 1204 1210 1212 1222 1279 1285 1286 1316 1320 1347 1351 1355 1409 1419 1434 1454 1458 1464 2890 2895 2930 2943 2951 2956 2969 2976 2987 2996 3008 3014 3059 3065 3095 3107", "structure_Å": "Rh1 0.00 0.00 2.15; C2 -0.02 -1.33 3.87; H3 0.62 -2.17 3.57; C4 -1.31 -1.29 3.28; H5 -1.58 -2.14 2.64; C6 -2.48 -0.49 3.80; H7 -3.23 -0.45 2.99; H8 -2.96 -1.02 4.65; C9 -2.10 0.96 4.20; H10 -1.83 1.01 5.27; H11 -2.99 1.60 4.08; C12 -0.97 1.53 3.36; H13 -1.26 2.33 2.67; C14 0.40 1.45 3.69; H15 1.05 2.20 3.22; C16 0.99 0.76 4.89; H17 2.07 0.62 4.70; H18 0.91 1.40 5.79; C19 0.36 -0.62 5.16; H20 -0.53 -0.52 5.80; H21 1.07 -1.25 5.72; C22 3.23 0.42 1.73; C23 4.53 1.07 2.03; H24 4.60 2.07 2.47; C25 5.52 0.02 2.30; H26 6.49 0.21 2.77; C27 4.86 -1.24 2.30; H28 5.24 -2.14 2.79; C29 3.43 -1.02 2.03; H30 2.65 -1.66 2.45; Rh(s) -2.07 -1.08 0.04; Rh(s) 0.60 -1.16 -0.01; Rh(s) -0.74 1.28 0.00; Rh(s) 1.94 1.18 0.32; Rh(s) 3.29 -1.16 -0.04; Rh(s) 4.67 1.28 -0.03; Rh(s) 5.96 -1.08 0.28"}}, "notes": ["Whatever has over nine atoms other than H is in a wider cell than the rest. Each energy is taken against its own cell's clean slab."], "doubts": ["Some of these results are doubtful; see the notes after them."], "notes_on_the_results": {"doubts": ["Rh(cyclo[CCHCHCHCH])(cod)* has a ring that lies on the slab, and holds its Rh by only one carbon, so it's well on the way to splitting."]}, "run_times": ["a search for a fragment's poses with the learned potential PET-MAD (130 atoms): 1,619 s on 16 vCPUs (AMD EPYC).", "a search for a step's saddles with the learned potential PET-MAD (130 atoms): 1,980 s on 16 vCPUs (AMD EPYC).", "rev-vdW-DF2 search for a saddle and its ends in our DFT code, with the learned potential PET-MAD choosing the steps, 2 runs (130 atoms): 1,703 to 9,161 s each on 16 vCPUs (AMD EPYC).", "rev-vdW-DF2 relaxation of a slab in our DFT code (100 atoms): 59 s on 16 vCPUs (AMD EPYC).", "rev-vdW-DF2 single point on a slab in our DFT code, with a search for lower electronic states, 3 runs (100 to 130 atoms): 37 to 1,323 s each on 16 vCPUs (AMD EPYC).", "r²SCAN+rVV10 single point on a slab in our DFT code, with a search for lower electronic states, 2 runs (100 to 130 atoms): 352 to 573 s each on 16 vCPUs (AMD EPYC).", "optB88-vdW single point on a slab in our DFT code, with a search for lower electronic states, 2 runs (100 to 130 atoms): 75 to 137 s each on 16 vCPUs (AMD EPYC).", "RPBE single point on a slab in our DFT code, with a search for lower electronic states, 2 runs (100 to 130 atoms): 57 to 158 s each on 16 vCPUs (AMD EPYC).", "searches for saddles and their ends with a learned potential, and not DFT (130 atoms): 28 s on one shared H100.", "rev-vdW-DF2 force constants of an adsorbate by finite differences in our DFT code, 5 runs (130 atoms): 1,691 to 2,387 s each on 16 vCPUs (AMD EPYC)."]}